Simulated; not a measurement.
{"formula": "Y5ScAl4", "space_group": "P4/mmm", "property": "orbital make-up of the electronic states", "method": {"name": "r²SCAN, with Löwdin's projections of the states", "program": "our DFT code", "known_error": "In our tests on 61 crystals, our DFT code and VASP agreed within 0.05 eV on a centre and 1 point on a share nine times in ten, but another choice of orbitals often changes a share by 10 to 60% of itself, and typically moves a centre by 0.1 eV, or by 0.3 for an early metal's d and 0.7 for a metal's p."}, "notes": ["Our DFT code projects the states on free atoms' orbitals, made orthogonal by Löwdin's method, and our own script averages over energy, so counts and shares are approximate.", "A shell's centre is the mean energy of the middle 80% of its filled states, over all its element's atoms, and its marks are the means around their 10% and 90% points. Its count includes its share of the bonds, so a formally empty shell has one too.", "Energies are from the Fermi level, and states are counted down to −17 eV. A shell may have gaps between its marks, so its centre is a mean and needn't be a level. Weight in a distant band can pull a mark far out, and the centre too.", "Densities of states are of both spins, and are converged to about 5%, except beside narrow peaks and in dips. Those at the Fermi level are averaged over about 0.1 eV, so beside a steep edge they take in its tail.", "The rest of the states lies in shells that aren't named, such as most elements' outer s, or in no orbital, as between the atoms. Most metals' empty p shells aren't projected on, so their neighbours' counts and shares take in part of that weight.", "The d shells of Y and Sc are wide enough to take in part of the neighbours' states, so their weight in the filled states and at the Fermi level can be too high.", "The remaining notes are on the crystal's structure and ground state.", "r²SCAN can give a metal moments that are too large, or that the real one lacks, and can choose the wrong order."], "caution": "The crystal's structure or ground state is in some doubt; see the notes after the results.", "values": {"filled_shells": {"Y 4d": {"electrons_per_atom": 2.2, "centre_eV": -1.84, "lower_mark_eV": -4.9, "upper_mark_eV": -0.4}, "Sc 3d": {"electrons_per_atom": 1.7, "centre_eV": -0.88, "lower_mark_eV": -2.0, "upper_mark_eV": -0.2}, "Al 3p": {"electrons_per_atom": 2.2, "centre_eV": -2.15, "lower_mark_eV": -4.8, "upper_mark_eV": -0.7}}, "states_at_the_fermi_level_per_eV_per_atom": 0.38, "mean_states_per_eV_per_atom_in_ranges_from_the_fermi_level": {"−1.5 to 0 eV": 0.71, "−0.3 to 0 eV": 0.44, "0 to 0.3 eV": 0.4, "0 to 1.5 eV": 1.01}, "shares_at_the_fermi_level_percent": {"Y 4d": 57, "Sc 3d": 18, "Al 3p": 14, "the rest": 12}, "states_at_the_fermi_level_per_eV_per_atom_of_its_element": {"Y 4d": 0.43, "Sc 3d": 0.68, "Al 3p": 0.13}}, "structure": {"cell": {"a": 3.611, "c": 18.934}, "sites": [["Y", "1a", 0, 0, 0], ["Y", "2g", 0, 0, 0.1897], ["Y", "2g", 0, 0, 0.3798], ["Sc", "1d", 0.5, 0.5, 0.5], ["Al", "2h", 0.5, 0.5, 0.0949], ["Al", "2h", 0.5, 0.5, 0.2858]], "relaxed_in": "r²SCAN", "starting_structure": "a calculated one from the Alexandria database"}, "ground_state": {"method": "r²SCAN", "program": "our DFT code", "energy_above_hull_meV_per_atom": 58, "magnetic_order": "ferromagnetic", "kind_of_order_is_decided_in_this_method": false}, "notes_on_the_results": {"notes": ["Within 1.5 eV of the Fermi level the density of states, per eV and atom and averaged over about 0.1 eV, is highest (1.62) at +1.25 eV. Within 1.5 eV of the Fermi level it is lowest (0.37) at +0.10 eV.", "The remaining notes are on the crystal's structure and ground state.", "The magnetic order is undecided, since the lowest states are too close to rank with confidence."]}, "run_times": {"this_property": ["Our DFT code, r²SCAN single point with density of states, 2 runs (10 atoms, 300 k-points, 1,296-point k-mesh for the density of states, spin-polarised): 39 to 43 s each on 16 vCPUs (AMD EPYC)."]}}